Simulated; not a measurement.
{"formula": "Ho2Cu2In", "space_group": "P4/mbm", "property": "surface energy and work function", "of": {"face": "(2 0 1)", "termination": "Cu, with Ho at 0.22 Å beneath it as cut"}, "method": {"name": "r²SCAN on a slab", "program": "our DFT code", "known_error": "In our r²SCAN tests, work functions were 0.2 eV too low on average and up to 0.7 (37 faces of 16 crystals), and five elements' mean surface energies within 21% of measurement; compounds' are untested."}, "notes": ["The surface stress is rough: in our test on one face of a metal, it went from 0.8 to 1.9 N/m with the mesh and the thickness.", "The cut breaks 15.4 Ho–Cu (2.86 to 2.88 Å), 10.2 Ho–In (3.32 Å), 7.7 Ho–Ho (3.63 to 3.69 Å), 5.1 Cu–In (2.97 Å) and 2.6 In–In (3.69 Å) bonds per nm², for the two new faces together.", "The slab is bare and stoichiometric. A learned potential (PET-OMat) chose its cut and starting positions, from which r²SCAN relaxed it. A reconstruction may have been missed, and no other thickness was tried.", "The remaining notes are on the crystal's structure and ground state.", "Ho is calculated as trivalent, with its 4f electrons held in the core, so their moment and levels are left out. Its PAW file is pslibrary's, regenerated with an added f projector that was set by agreement with VASP."], "values": {"surface_energy_J_per_m2": 1.18, "work_function_eV": 3.52, "tensile_surface_stress_averaged_over_directions_N_per_m": 0.8, "outer_atoms_move_out_from_slab_middle_A": {"Cu": -0.22}}, "structure": {"cell": {"a": 7.451, "c": 3.692}, "sites": [["Ho", "4g", 0.1721, 0.6721, 0], ["Cu", "4h", 0.3799, 0.8799, 0.5], ["In", "2b", 0, 0, 0.5]], "relaxed_in": "r²SCAN", "starting_structure": "a calculated one from the Open Quantum Materials Database", "slab": {"atoms": 40, "thickness_A": 10.5, "surface_cell": {"a": 7.45, "b": 10.49, "gamma": 90.0}}}, "ground_state": {"method": "r²SCAN", "program": "our DFT code", "energy_above_hull_meV_per_atom": 0, "magnetic_order_without_4f_moments": "none"}, "run_times": {"this_property": ["The learned potential PET-OMat, first guess at the structure, which DFT may not use (10 atoms): 8 s on 4 vCPUs (Intel Xeon).", "The learned potential PET-OMat, screening and relaxations of candidate slabs, 3 runs (at most 112 atoms): from 41 s (1 face) to 3.7 min (10 faces) on 16 vCPUs (AMD EPYC), summing to 5.0 min.", "Our DFT code, r²SCAN relaxation in a fixed cell, 5 runs (cell with vacuum): from 37 s (20 atoms, 50 k-points, 5 steps) to 4.0 min (60 atoms, 20 k-points, 5 steps) on 16 vCPUs (AMD EPYC), summing to 8.2 min.", "Our DFT code, r²SCAN single point, 9 runs: from 19 s (10 atoms, 1,080 k-points) to 7.3 min (60 atoms, 45 k-points, cell with vacuum) on 16 vCPUs (AMD EPYC), summing to 14 min.", "Together these used 7.3 vCPU-hours.", "These runs were for 5 cuts of its faces together."]}}